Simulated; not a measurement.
{"formula": "TaFeB4", "space_group": "P6/mmm", "property": "altermagnetism and spin splitting", "method": {"name": "r²SCAN", "program": "dft", "known_error": "Its classing of a given order agreed with a second analysis for all 137 antiferromagnets in our tests, so it is as sure as the calculated order and structure."}, "notes": ["These values belong to the calculated collinear order, which may well not be the real one, and another order would have others.", "The values leave out spin–orbit coupling.", "The remaining notes are on the crystal's structure and ground state.", "r²SCAN puts the magnetic metals Cr, Fe and Co too low in energy beside many of their compounds, so one that has been made can seem unstable, most of all where that element is among its competing phases.", "r²SCAN can give a metal moments that are too large, or that the real one lacks, and can choose the wrong order."], "caution": "The crystal's structure or ground state is in some doubt; see the notes after the results.", "structure": {"cell": {"a": 3.04, "c": 6.41}, "sites": [["Ta", "1a", 0, 0, 0], ["Fe", "1b", 0, 0, 0.5], ["B", "4h", "1/3", "2/3", 0.2613]], "relaxed_in": "r²SCAN", "starting_structure": "a calculated one from the Open Quantum Materials Database"}, "values": {"is_altermagnet": false, "largest_spin_moment_within_a_sphere_μB": 2.76}, "ground_state": {"method": "r²SCAN", "program": "dft", "energy_above_hull_meV_per_atom": 133, "magnetic_order": "antiferromagnetic"}, "notes_on_the_results": {"notes": ["In the calculated order, spins are opposed in 2/3 of the Fe–Fe pairs at 3.04 Å. The real crystal's pattern can be another.", "It isn't an altermagnet, since a translation takes one spin's atoms to the other's, which makes the two spins' bands the same at every k-point. None of the orders that were searched is one.", "The remaining notes are on the crystal's structure and ground state.", "In its magnetic order, a distortion strains the crystal by up to 0.2%, which is averaged out in the structure that is given."]}}